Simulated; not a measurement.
{"formula": "Ba4LaTiNb3O15", "space_group": "P3m1", "property": "electric field gradients and quadrupole couplings", "method": {"name": "r²SCAN", "program": "dft", "known_error": "In our tests on 74 crystals, 83 quadrupole couplings of various elements lay typically 10% from the measured ones, and within 25% four times in five, though small ones can be far off."}, "notes": ["The gradients are for atoms at rest. Vzz is the tensor's principal value of largest size. A coupling is the size of eQVzz/h, for the isotope's tabulated quadrupole moment Q (Stone, IAEA, INDC(NDS)-0833, 2021). A site's number counts its element's sites in the structure's order.", "The remaining notes are on the crystal's structure and ground state.", "In a wide-gap oxide of Ti, V, Nb, Ta, Mo or W, the gap in r²SCAN is typically 0 to 15% below the measured edge of absorption, by our tests."], "caution": "Some of these results are doubtful; see the notes after them.", "structure": {"cell": {"a": 5.74, "c": 11.538}, "sites": [["Ba", "1a", 0, 0, 0], ["Ba", "1a", 0, 0, 0.3754], ["Ba", "1b", "1/3", "2/3", 0.5874], ["Ba", "1c", "2/3", "1/3", 0.7924], ["La", "1b", "1/3", "2/3", 0.2362], ["Ti", "1b", "1/3", "2/3", 0.9057], ["Nb", "1a", 0, 0, 0.6933], ["Nb", "1c", "2/3", "1/3", 0.1094], ["Nb", "1c", "2/3", "1/3", 0.4725], ["O", "3d", 0.1651, 0.8349, 0.7879], ["O", "3d", 0.4958, 0.5042, 0.9874], ["O", "3d", 0.5002, 0.4998, 0.3921], ["O", "3d", 0.8316, 0.1684, 0.1847], ["O", "3d", 0.8343, 0.1657, 0.5889]], "relaxed_in": "r²SCAN", "starting_structure": "a calculated one from the Alexandria database"}, "values": {"sites": {"Ba1": {"Vzz_1e21_V_per_m2": -3.0, "asymmetry": 0.0, "isotope": "137Ba", "quadrupole_coupling_size_MHz": 17.1, "highest_NQR_line_MHz": 8.56}, "Ba2": {"Vzz_1e21_V_per_m2": -2.41, "asymmetry": 0.0, "isotope": "137Ba", "quadrupole_coupling_size_MHz": 13.8, "highest_NQR_line_MHz": 6.88}, "Ba3": {"Vzz_1e21_V_per_m2": -2.67, "asymmetry": 0.0, "isotope": "137Ba", "quadrupole_coupling_size_MHz": 15.3, "highest_NQR_line_MHz": 7.63}, "Ba4": {"Vzz_1e21_V_per_m2": -0.48, "asymmetry": 0.0, "isotope": "137Ba", "quadrupole_coupling_size_MHz": 2.76, "highest_NQR_line_MHz": 1.38}, "La": {"Vzz_1e21_V_per_m2": -5.06, "asymmetry": 0.0, "isotope": "139La", "quadrupole_coupling_size_MHz": 25.2, "highest_NQR_line_MHz": 5.4}, "Ti": {"Vzz_1e21_V_per_m2": 1.77, "asymmetry": 0.0, "isotope": "49Ti", "quadrupole_coupling_size_MHz": 10.6, "highest_NQR_line_MHz": 2.27}, "Nb1": {"Vzz_1e21_V_per_m2": 0.86, "asymmetry": 0.0, "Vzz_axis": "along c", "isotope": "93Nb", "quadrupole_coupling_size_MHz": 6.65, "highest_NQR_line_MHz": 1.11}, "Nb2": {"Vzz_1e21_V_per_m2": 5.25, "asymmetry": 0.0, "Vzz_axis": "along c", "isotope": "93Nb", "quadrupole_coupling_size_MHz": 40.6, "highest_NQR_line_MHz": 6.77}, "Nb3": {"Vzz_1e21_V_per_m2": 3.65, "asymmetry": 0.0, "Vzz_axis": "along c", "isotope": "93Nb", "quadrupole_coupling_size_MHz": 28.3, "highest_NQR_line_MHz": 4.71}, "O1": {"Vzz_1e21_V_per_m2": 1.73, "asymmetry": 0.04, "isotope": "17O", "quadrupole_coupling_size_MHz": 1.07, "highest_NQR_line_MHz": 0.32}, "O2": {"Vzz_1e21_V_per_m2": 2.0, "asymmetry": 0.59, "isotope": "17O", "quadrupole_coupling_size_MHz": 1.24, "highest_NQR_line_MHz": 0.351}, "O3": {"Vzz_1e21_V_per_m2": -2.03, "asymmetry": 0.32, "isotope": "17O", "quadrupole_coupling_size_MHz": 1.26, "highest_NQR_line_MHz": 0.37}, "O4": {"Vzz_1e21_V_per_m2": 3.0, "asymmetry": 0.97, "isotope": "17O", "quadrupole_coupling_size_MHz": 1.86, "highest_NQR_line_MHz": 0.495}, "O5": {"Vzz_1e21_V_per_m2": 2.22, "asymmetry": 0.16, "isotope": "17O", "quadrupole_coupling_size_MHz": 1.37, "highest_NQR_line_MHz": 0.41}}}, "ground_state": {"method": "r²SCAN", "program": "dft", "energy_above_hull_meV_per_atom": 40, "magnetic_order": "none"}, "notes_on_the_results": {"notes": ["By Löwdin's projections, Nb1's d orbitals hold 3.08 electrons, and dxy + dx²−y² − (dxz + dyz)/2 − dz² is +0.01, with z along the axis of Vzz; Nb2's d orbitals hold 3.13 electrons, and dxy + dx²−y² − (dxz + dyz)/2 − dz² is +0.08, with z along the axis of Vzz; Nb3's d orbitals hold 3.08 electrons, and dxy + dx²−y² − (dxz + dyz)/2 − dz² is +0.05, with z along the axis of Vzz. These counts move charge from anions to cations, so they compare only between sites with like neighbours, and to about 0.03 electron. A positive imbalance makes Vzz more positive, but uneven p orbitals, which aren't counted, often outweigh it.", "Where the asymmetry is near 1, Vzz's sign and axis say little.", "The remaining notes are on the crystal's structure and ground state.", "Another structure of this formula, one from the Materials Project in space group P3m1 too but with its atoms arranged differently, lies 25 meV per atom below the crystal."]}, "run_times": {"this_property": ["r²SCAN single point with electric field gradients (24 atoms, 196 k-points): 18 s on 16 vCPUs (AMD EPYC).", "r²SCAN single point (24 atoms, 196 k-points): 19 s on 16 vCPUs (AMD EPYC).", "Together these used 9.9 vCPU-minutes."]}}